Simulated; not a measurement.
{"guest": "B", "face": "Pt(111)", "about": "B on the face and between the atoms under it. That bears on whether it gathers at the face of a growing film of Pt, or is buried in it.", "coverage": "1 B atom in the cell, or 2.1 on each nm²", "method": "Plane-wave PAW DFT in VASP 6.6.1, with its usual datasets at 450 eV. rev-vdW-DF2 made the structures, from the proposals of the learned potential PET-MAD. RPBE, BEEF-vdW and r²SCAN+rVV10 are single points on those, with all lengths scaled to each one's own lattice. The face is an ideal one, in a small cell with no other defect, and energies are electronic unless they say otherwise. The slab is Pt42, 11.4 Å thick with its lowest 14 atoms held, in a cell of 0.47 nm² by 24.9 Å. Its k-mesh is 3×3 for structures and 5×5 for energies, which are extrapolated from a Gaussian smearing of 0.2 eV, and have a dipole correction. The slab's runs have no spin, and each state was tested for a magnet from one start in rev-vdW-DF2. Against rev-vdW-DF2's, lengths are +1.0% in RPBE, +1.1% in BEEF-vdW, -0.4% in r²SCAN+rVV10. A depth is measured from the surface that a ball of radius 4 Å traces as it rolls over the film's nuclei. An atom is on the face where that is negative, shallow down to 2.15 Å, and deep from there to 4.3 Å.", "search": "PET-MAD relaxed 73 starts of the atom, on the face and under it, and found 10 minima that leave the other atoms on their sites. DFT relaxed the lowest few of each zone. A zone's state is the lowest that ended there. Any structure in which whole planes of the film had slid was set aside, even if lower, since these values are for the unfaulted film. PET-MAD then tried 24 bands between near minima, and 48 pushes of the atom. A top is the highest saddle that DFT converged on the lowest route that was found between two states, and was followed down on both sides. A route may begin at any site on the face whose depth is less than −0.8 Å, since moves along the face are taken to be easier. A lower state or route may exist, and a hop this near the face needn't have the bulk's barrier.", "known_errors": ["Our check against measurements, mostly quoted ones, had only lone atoms in pure metals, with no halogen and only two on a lattice site. It added the interstitials' zero-point energies. For the deepest H's energy against the enthalpy of solution in the bulk, in 14 cases (H), rev-vdW-DF2 was off by a mean 0.11 eV (24% of their mean size), and by 21% in the changes between them, which met our mark. The first figure is 42% in RPBE, 52% in BEEF-vdW and 23% in r²SCAN+rVV10. For the face's state against the deepest, beside the enthalpy of segregation, in 15 cases (C, S, Si and H), rev-vdW-DF2 was off by a mean 0.29 eV (23% of their mean size), and by 56% in the changes between them, which missed our mark. The first figure is 25% in RPBE, 25% in BEEF-vdW and 30% in r²SCAN+rVV10. Those on a lattice site were off by 0.70 eV (50%) and 0.75 eV (79%), against measurements that we had marked beforehand as weak.", "For the barriers against measured ones, most of which are of diffusion in the bulk and were set beside the inner hop's, in 15 cases (C, H, N and O), rev-vdW-DF2 was off by a mean 0.24 eV (18% of their mean size), and by 34% in the changes between them, which missed our mark. The first figure is 17% in RPBE, 19% in BEEF-vdW and 19% in r²SCAN+rVV10.", "In random samples, the differences between a case's states and tops moved by a mean 0.01 eV (1% of their mean size) and at most 0.10 eV, in 174 cases, with two more k-points each way in rev-vdW-DF2. Lone atoms' formation energies then moved by a mean 0.01 eV (1% of their mean size) and at most 0.14 eV, in 171 cases. The Bader charges' grid wasn't tested.", "Our DFT code, a second code with its own datasets, differed on the energies between states and tops by a mean 0.02 eV (1% of their mean size) and at most 0.14 eV, in 122 cases, and in r²SCAN+rVV10 by a mean 0.02 eV (1% of their mean size) and at most 0.15 eV, in 122 cases. It didn't repeat the formation energies.", "On lattice sites, a larger slab moved those differences in rev-vdW-DF2 by a mean 0.11 eV (13% of their mean size) and at most 0.53 eV, in 18 cases, and the formation energies by a mean 0.09 eV (5% of their mean size) and at most 0.59 eV, in 20 cases.", "Between the atoms, a larger slab moved those differences in rev-vdW-DF2 by a mean 0.08 eV (4% of their mean size) and at most 0.37 eV, in 9 cases, and the formation energies by a mean 0.05 eV (4% of their mean size) and at most 0.20 eV, in 9 cases.", "With three times the starts, on the same potential, 1 of 119 states and 1 of 15 tops were new or over 0.05 eV lower."], "states": {"on the face": {"formation_energy_eV": {"from": "BH3 less 3/2 H2, in the gas", "rev-vdW-DF2": -1.61, "RPBE": -1.36, "BEEF-vdW": -1.36, "r²SCAN+rVV10": -1.69, "range": "0.33 eV, 22% of their mean size", "signs": "agree"}, "in_rev-vdW-DF2": {"depth_Å": -1.36, "height_over_the_clean_face's_outermost_atoms_Å": 1.1, "nearest_neighbours_Å": {"Pt": [1.98, 1.98, 1.98]}, "bader_charge_e": 0.81, "largest_move_of_a_film_atom_Å": 0.13, "strain_energy_of_the_film_without_its_guests_on_the_structures_mesh_eV": 0.19, "wavenumbers_cm-1": "523 525 552", "it_and_its_neighbours_Å": "B 0.00 0.00 1.10; Pt 1.67 -0.33 0.08; Pt -1.12 -1.29 0.08; Pt -0.55 1.61 0.08"}}, "shallow": {"formation_energy_eV": {"from": "BH3 less 3/2 H2, in the gas", "rev-vdW-DF2": -2.06, "RPBE": -1.91, "BEEF-vdW": -1.98, "r²SCAN+rVV10": -2.11, "range": "0.20 eV, 10% of their mean size", "signs": "agree"}, "energy_over_that_on_the_face_eV": {"rev-vdW-DF2": -0.45, "RPBE": -0.55, "BEEF-vdW": -0.62, "r²SCAN+rVV10": -0.42, "range": "0.20 eV, 39% of their mean size", "signs": "agree"}, "in_rev-vdW-DF2": {"depth_Å": 0.87, "height_over_the_clean_face's_outermost_atoms_Å": -0.93, "nearest_neighbours_Å": {"Pt": [2.08, 2.08, 2.08, 2.14, 2.14, 2.14]}, "bader_charge_e": 0.64, "largest_move_of_a_film_atom_Å": 0.29, "strain_energy_of_the_film_without_its_guests_on_the_structures_mesh_eV": 0.66, "wavenumbers_cm-1": "500 503 579", "it_and_its_neighbours_Å": "B 0.00 0.00 -0.93; Pt -1.66 0.32 0.28; Pt 0.55 -1.60 0.28; Pt 1.11 1.28 0.28; Pt -1.09 -1.25 -2.28; Pt 1.63 -0.32 -2.28; Pt -0.54 1.57 -2.28"}}, "deep": {"formation_energy_eV": {"from": "BH3 less 3/2 H2, in the gas", "rev-vdW-DF2": -1.4, "RPBE": -1.3, "BEEF-vdW": -1.42, "r²SCAN+rVV10": -1.4, "range": "0.12 eV, 9% of their mean size", "signs": "agree"}, "energy_over_that_on_the_face_eV": {"rev-vdW-DF2": 0.21, "RPBE": 0.06, "BEEF-vdW": -0.06, "r²SCAN+rVV10": 0.3, "range": "0.36 eV, 229% of their mean size", "signs": "differ"}, "in_rev-vdW-DF2": {"depth_Å": 3.35, "height_over_the_clean_face's_outermost_atoms_Å": -3.35, "nearest_neighbours_Å": {"Pt": [2.08, 2.08, 2.08, 2.1, 2.1, 2.1]}, "bader_charge_e": 0.64, "largest_move_of_a_film_atom_Å": 0.19, "strain_energy_of_the_film_without_its_guests_on_the_structures_mesh_eV": 0.58, "wavenumbers_cm-1": "558 560 592", "it_and_its_neighbours_Å": "B 0.00 0.00 -3.35; Pt -1.66 0.33 -2.13; Pt 0.55 -1.60 -2.13; Pt 1.11 1.27 -2.13; Pt 1.65 -0.32 -4.59; Pt -0.55 1.59 -4.59; Pt -1.11 -1.27 -4.59"}}}, "barriers": {"rates": "By transition-state theory for one atom, at kT/h over the highest in free energy of the top and the two states, with no tunnelling or count of equivalent paths. Only that atom vibrates, harmonically and as in rev-vdW-DF2, with modes under 50 cm⁻¹ raised to that. At a top it has the two modes across its own motion.", "°C": [200, 300, 400], "from the face to the shallow state": {"route": "PET-MAD's route has 2 saddles, of which DFT tried the highest 2. DFT tried the tops of 3 routes.", "methods_in_which_the_top_lies_under_a_state_so_that_the_barrier_is_only_the_rise": ["RPBE", "BEEF-vdW"], "inward": {"barrier_eV": {"rev-vdW-DF2": 0.07, "RPBE": 0.0, "BEEF-vdW": 0.0, "r²SCAN+rVV10": 0.0, "range": "0.07 eV, of values near zero"}, "rev-vdW-DF2_zero_point_change_to_the_top_eV": -0.02, "rev-vdW-DF2_prefactor_at_300_°C_per_s": "7.3e+12", "log10_rate_constant_per_s": {"rev-vdW-DF2": [12.2, 12.4, 12.4], "RPBE": [13.0, 13.1, 13.1], "BEEF-vdW": [13.0, 13.1, 13.1], "r²SCAN+rVV10": [13.0, 13.0, 13.0], "range": [0.8, 0.7, 0.7]}}, "outward": {"barrier_eV": {"rev-vdW-DF2": 0.53, "RPBE": 0.55, "BEEF-vdW": 0.62, "r²SCAN+rVV10": 0.42, "range": "0.20 eV, 38% of their mean size"}, "rev-vdW-DF2_zero_point_change_to_the_top_eV": -0.01, "rev-vdW-DF2_prefactor_at_300_°C_per_s": "7.1e+12", "log10_rate_constant_per_s": {"rev-vdW-DF2": [7.4, 8.3, 9.0], "RPBE": [7.1, 8.2, 9.0], "BEEF-vdW": [6.3, 7.6, 8.5], "r²SCAN+rVV10": [8.5, 9.3, 9.8], "range": [2.2, 1.7, 1.3]}}, "top_in_rev-vdW-DF2": {"depth_Å": -0.49, "height_over_the_clean_face's_outermost_atoms_Å": 0.18, "nearest_neighbours_Å": {"Pt": [2.01, 2.02, 2.04, 2.05]}, "bader_charge_e": 0.66, "largest_move_of_a_film_atom_Å": 0.89, "strain_energy_of_the_film_without_its_guests_on_the_structures_mesh_eV": 1.42, "wavenumbers_cm-1": "595 757", "it_and_its_neighbours_Å": "B 0.00 0.00 0.18; Pt 1.34 -1.49 0.32; Pt -1.35 1.50 0.13; Pt 1.35 1.53 0.12; Pt -1.39 -1.50 0.11"}, "minima_on_its_two_sides_in_rev-vdW-DF2": {"outer": {"is": "on the face", "depth_Å": -0.97, "eV_against_the_top_on_the_structures_mesh": -0.08}, "inner": {"is": "shallow", "depth_Å": 0.08, "eV_against_the_top_on_the_structures_mesh": -0.1}}}, "from the shallow state to the deep state": {"route": "PET-MAD's route has 2 saddles, of which DFT tried the highest 1.", "inward": {"barrier_eV": {"rev-vdW-DF2": 2.0, "RPBE": 1.9, "BEEF-vdW": 1.87, "r²SCAN+rVV10": 2.08, "range": "0.21 eV, 11% of their mean size"}, "rev-vdW-DF2_zero_point_change_to_the_top_eV": 0.0, "rev-vdW-DF2_prefactor_at_300_°C_per_s": "6.4e+12", "log10_rate_constant_per_s": {"rev-vdW-DF2": [-8.5, -4.8, -2.2], "RPBE": [-7.4, -3.9, -1.4], "BEEF-vdW": [-7.1, -3.6, -1.1], "r²SCAN+rVV10": [-9.4, -5.5, -2.8], "range": [2.3, 1.9, 1.7]}}, "outward": {"barrier_eV": {"rev-vdW-DF2": 1.34, "RPBE": 1.29, "BEEF-vdW": 1.3, "r²SCAN+rVV10": 1.37, "range": "0.08 eV, 6% of their mean size"}, "rev-vdW-DF2_zero_point_change_to_the_top_eV": -0.01, "rev-vdW-DF2_prefactor_at_300_°C_per_s": "7.2e+12", "log10_rate_constant_per_s": {"rev-vdW-DF2": [-1.3, 1.2, 3.0], "RPBE": [-0.8, 1.6, 3.3], "BEEF-vdW": [-0.9, 1.5, 3.2], "r²SCAN+rVV10": [-1.7, 0.9, 2.7], "range": [0.9, 0.7, 0.6]}}, "top_in_rev-vdW-DF2": {"depth_Å": 2.24, "height_over_the_clean_face's_outermost_atoms_Å": -2.42, "nearest_neighbours_Å": {"Pt": [1.93, 1.93, 1.93, 2.32]}, "bader_charge_e": 1.11, "largest_move_of_a_film_atom_Å": 0.32, "strain_energy_of_the_film_without_its_guests_on_the_structures_mesh_eV": 1.31, "wavenumbers_cm-1": "774 777", "it_and_its_neighbours_Å": "B 0.00 0.00 -2.42; Pt 1.24 1.47 -2.24; Pt 0.64 -1.81 -2.26; Pt -1.89 0.34 -2.26; Pt 0.00 0.00 -0.10"}, "minima_on_its_two_sides_in_rev-vdW-DF2": {"outer": {"is": "shallow", "depth_Å": 1.58, "eV_against_the_top_on_the_structures_mesh": -1.51}, "inner": {"is": "deep", "depth_Å": 3.36, "eV_against_the_top_on_the_structures_mesh": -1.37}}}}, "run_times": ["rev-vdW-DF2 single points on a crystal at several volumes in VASP (1 atoms): 353 s on 16 vCPUs (Intel Xeon).", "RPBE single points on a crystal at several volumes in VASP (1 atoms): 21 s on 16 vCPUs (AMD EPYC).", "BEEF-vdW single points on a crystal at several volumes in VASP (1 atoms): 467 s on 16 vCPUs (AMD EPYC).", "r²SCAN+rVV10 single points on a crystal at several volumes in VASP (1 atoms): 132 s on 16 vCPUs (AMD EPYC).", "a search with the learned potential PET-MAD, 6 runs (42 to 43 atoms): 3 to 1,416 s each on 16 vCPUs (AMD EPYC).", "rev-vdW-DF2 relaxation of a slab in VASP, with the learned potential PET-MAD choosing the steps, 8 runs (42 to 43 atoms): 363 to 642 s each on 16 vCPUs (AMD EPYC, Intel Xeon).", "rev-vdW-DF2 single point on a slab in VASP, with Bader's charges by critic2, 7 runs (42 to 43 atoms): 286 to 539 s each on 16 vCPUs (AMD EPYC, Intel Xeon).", "RPBE, BEEF-vdW and r²SCAN+rVV10 single points on a slab in VASP, 6 runs (42 to 43 atoms): 2,331 to 3,841 s each on 16 vCPUs (AMD EPYC).", "rev-vdW-DF2 test for spin in VASP (42 atoms): 726 s on 16 vCPUs (Intel Xeon).", "rev-vdW-DF2 test for spin, force constants of a guest, and single point without it in VASP, 5 runs (43 atoms): 1,635 to 2,417 s each on 16 vCPUs (AMD EPYC, Intel Xeon).", "rev-vdW-DF2 search for a saddle in VASP, with the learned potential PET-MAD choosing the steps, 5 runs (43 atoms): 601 to 1,084 s each on 16 vCPUs (AMD EPYC, Intel Xeon).", "rev-vdW-DF2 relaxations from a saddle's two sides in VASP, with the learned potential PET-MAD choosing the steps, 2 runs (43 atoms): 706 to 1,339 s each on 16 vCPUs (AMD EPYC).", "rev-vdW-DF2 band between two minima in VASP, with the learned potential PET-MAD choosing the steps (43 atoms): 4,643 s on 32 vCPUs (Intel Xeon).", "rev-vdW-DF2 relaxation of a molecule, and its single points in four functionals, in VASP, 2 runs (2 to 4 atoms): 132 to 462 s each on 16 vCPUs (AMD EPYC)."]}